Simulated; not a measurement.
{"formula": "La3YIn2", "space_group": "Pmc2_1", "property": "Bader charges", "method": {"name": "r²SCAN, with Bader's analysis of the density", "program": "our DFT code", "known_error": "In our tests on over 100 crystals, our DFT code's and VASP's mean charges of an element differed by 0.01 e in the median, and by about 0.3 e at most, in perchlorates, where our DFT code's match a calculation with all the electrons."}, "notes": ["Sites are numbered by element in the order of the structure's list, and are given only where an element's atoms differ by 0.05 e or more.", "A Bader charge is not an oxidation state: in a salt it's usually smaller, and in an alloy it also counts how the atoms share the space.", "Our own script averages the atoms' charges, and gives any maximum of the density on a bond between two like atoms of a non-metal or metalloid to those atoms.", "Electrons between the atoms, as in an electride, count as an atom's unless the density has a maximum there."], "structure": {"cell": {"a": 5.225, "b": 10.531, "c": 6.941}, "sites": [["La", "2a", 0, 0.0542, 0], ["La", "2a", 0, 0.3161, 0.4077], ["La", "2b", 0.5, 0.181, 0.7864], ["Y", "2b", 0.5, 0.4571, 0.1369], ["In", "2a", 0, 0.3766, 0.8844], ["In", "2b", 0.5, 0.1407, 0.2892]], "relaxed_in": "r²SCAN", "starting_structure": "a calculated one from the Alexandria database"}, "values": {"mean_charges_e": {"La": 0.87, "Y": 1.07, "In": -1.84}, "charges_of_unlike_sites_e": {"La1": 0.7, "La2": 1.04, "La3": 0.88, "In1": -1.94, "In2": -1.75}, "mean_basin_volumes_Å3": {"La": 28.8, "Y": 23.6, "In": 40.5}}, "ground_state": {"method": "r²SCAN", "program": "our DFT code", "energy_above_hull_meV_per_atom": 22, "magnetic_order": "none"}, "run_times": {"this_property": ["Our DFT code, r²SCAN single point with Bader charges (12 atoms, 240 k-points, spin-polarised): 1.8 min on 16 vCPUs (AMD EPYC)."]}}